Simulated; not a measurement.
{"formula": "Zr3Mn2", "space_group": "C2/c", "property": "relaxed structure and formation energy", "method": {"name": "r²SCAN", "program": "dft", "known_error": "On magnetic metals in our tests, it missed measured formation enthalpies by 0.08 eV per atom and volumes by 2% on average. Its competing phases and elements may have used any of our builds. Put on one zero, their energies agreed within 0.13 meV per atom in nine of ten, but about one magnetic run in fifty ended in another state."}, "notes": ["A learned potential took the relaxation's first steps, and DFT finished it. No distortion of lower symmetry was looked for, except any that an order of spins or orbitals brings, so the crystal may be unstable against one.", "The hull is built from a list of measured and predicted phases of these elements, in the same method. Most of those were relaxed by a learned potential and then loosely by DFT, which in a few left the potential's cell as it was.", "In our tests the cohesive energies of 22 transition metals missed by 0.4 eV per atom on average, and a compound carries its elements' errors in proportion.", "The states at the Fermi level are averaged over about 0.1 eV.", "A label such as Zr1 counts that element's sites, in the structure's order.", "The formation energy is relative to ω-Zr (lower in r²SCAN than its usual form) and antiferromagnetic δ-Mn (lower in r²SCAN than its usual form).", "Our list of phases has no other structure of this formula, so none was compared.", "r²SCAN can give a metal moments that are too large, or that the real one lacks, and can choose the wrong order.", "r²SCAN's large moments on Mn made several metals' volumes over 5% too large in our tests."], "values": {"formation_energy_eV_per_atom": 0.001, "energy_above_hull_meV_per_atom": 103, "cohesive_energy_eV_per_atom": 4.71, "band_gap_eV": 0.0, "states_at_fermi_level_per_eV_per_atom": 0.98, "unenhanced_sommerfeld_coefficient_mJ_per_K2_per_mol_of_atoms": 2.3, "density_g_per_cm3": 6.41, "volume_Å3_per_atom": 19.89, "magnetic_order": "ferromagnetic", "kind_of_order_is_decided_in_this_method": true, "net_moment_μB_per_formula_unit": 4.75, "dimensions_of_bonding": 3, "is_polar": false, "nearest_neighbours_Å": {"Mn–Mn": 2.58, "Zr–Mn": 2.79}, "neighbours": {"Zr1": "6 Mn (2 at 2.79, 2 at 3.00 and 2 at 3.03 Å) and 8 Zr at 3.09 to 3.62 Å", "Zr2": "6 Mn at 2.79 to 3.34 Å and 7 Zr at 3.09 to 3.62 Å", "Mn": "1 Mn at 2.58 Å and 9 Zr at 2.79 to 3.34 Å"}, "lowest_mixture_of_other_formulas": [{"formula": "ZrMn2", "space_group": "P6_3/mmc", "share_of_atoms": 0.6, "formation_energy_eV_per_atom": -0.171, "structure_is_from": "the Materials Project"}, {"formula": "Zr", "share_of_atoms": 0.4}], "energy_above_that_mixture_meV_per_atom": 103}, "structure": {"cell": {"a": 7.62, "b": 7.567, "c": 7.578, "beta": 114.47}, "sites": [["Zr", "4e", 0, 0.1827, 0.25], ["Zr", "8f", 0.1799, 0.4453, 0.9618], ["Mn", "8f", 0.1006, 0.179, 0.6488]], "relaxed_in": "r²SCAN", "before_relaxation": {"source": "a calculated one from the Open Quantum Materials Database", "space_group": "C2/c", "cell": {"a": 7.509, "b": 7.531, "c": 6.553, "beta": 104.73}, "sites": [["Zr", "4e", 0, 0.1839, 0.25], ["Zr", "8f", 0.1946, 0.4512, 0.969], ["Mn", "8f", 0.0981, 0.2045, 0.659]]}}, "run_times": {"relaxation_and_ground_state": ["The learned potential PET-OMat, first guess at the structure, which DFT may not use (10 atoms): 12 s on 4 vCPUs (AMD EPYC).", "r²SCAN single point (10 atoms, 50 k-points, spin-polarised): 35 s on 4 vCPUs (Intel Xeon).", "r²SCAN single point, 3 runs (10 atoms, spin-polarised, light settings): from 25 s (192 k-points) to 39 s (180 k-points) on 16 vCPUs (Intel Xeon), summing to 94 s.", "r²SCAN relaxation, 6 runs (spin-polarised): from 19 s (20 atoms, 90 k-points, 3 steps) to 3.5 min (20 atoms, 90 k-points, 13 steps) on 16 vCPUs, summing to 7.2 min.", "r²SCAN single point, 17 runs (spin-polarised): from 8 s (10 atoms, 192 k-points, light settings) to 53 s (20 atoms, 240 k-points) on 16 vCPUs, summing to 6.8 min.", "r²SCAN single point with band energies (10 atoms, 484 k-points, bands at 326 k-points, spin-polarised): 60 s on 16 vCPUs (Intel Xeon).", "Together these used 4.5 vCPU-hours."]}}